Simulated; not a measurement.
{"material": "amorphous Ta₅₁Ti₄₉ oxide", "family": "optical oxide films and glasses", "design": {"base": "Ta", "second": "Ti", "second_percent": 49, "third": null, "third_percent": 0, "fourth": null, "fourth_percent": 0}, "nominal_atomic_percent": {"O": 69.28, "Ta": 15.67, "Ti": 15.05}, "method": "One cell of this glass, which learned potentials quenched from the melt and DFT then relaxed. One cell's values scatter about the glass's. Springs kept the hot anions from pairing. So fast a quench leaves more disorder than a real glass has, and the composition may really crystallise or unmix. VASP then calculated the cells in r²SCAN+rVV10 at one k-point, without spin. A cell counts as relaxed if no force is over 0.15 eV/Å. A learned potential proposes how the ions follow a strain or a field, and directions in which it slides are pinned. That can leave one cell's modulus a fifth too high. The moduli are Voigt's averages, an upper bound. Neighbours are counted within 1.32 times the cation's usual distance to its three nearest anions, and their means are over the cations. The mean bond length averages each kind of bond's median. The formation energy is from the elements' crystals and molecules, whose runs had their own cutoff and k-meshes, with no correction. The electrons' responses are plain r²SCAN's. The spectrum is of independent electrons on a finer mesh, with the empty bands raised by HSE06's shift. Tauc's line is fitted where α is 30,000 to 200,000 per cm, and no gap is given where it ends well below the cells' lowest transitions. The index is at 633 nm, from ε∞ in a finite field, with that spectrum's dispersion.", "check_against_measurements": {"summary": "Against measurements on dense films and bulk glasses of oxides and oxynitrides, this method's mean error, and its root-mean-square error in a change, were: density 1% low and 5% (45 cases); Young's modulus 18% low and 21% (29 cases); index 1% high and 3% (34 cases); dielectric constant κ 3% low and 37% (76 cases); Tauc gap 13% low and 23% (31 cases, and 1 with no value). Over amorphous materials of all sorts, they were 1% high and 2% for 50 bond lengths, and 1% high and 13% for 53 coordination numbers. No formation energy or thermal conductivity was compared.", "properties": {"density": {"bar": "met", "least_change_taken_as_resolved": "12%"}, "Young's modulus": {"bar": "missed, with an error in a change of 21% (23% among films), against a bar of 11% and 64% for predicting no change", "least_change_taken_as_resolved": "26%"}, "refractive index": {"bar": "missed, with an error in a change of 4.1% among films, against a bar of 3.5% and 19% for predicting no change", "least_change_taken_as_resolved": "7%"}, "dielectric constant κ": {"bar": "missed, with an error in a change of 37% (45% among films), against a bar of 15% and 90% for predicting no change", "least_change_taken_as_resolved": "57%"}, "Tauc gap": {"bar": "missed, with an error in a change of 23%, against a bar of 9% and 39% for predicting no change", "least_change_taken_as_resolved": "26%"}, "mean bond length": {"bar": "missed, with an error in a change of 2.7% among films, against a bar of 2% and 22% for predicting no change", "least_change_taken_as_resolved": "4%"}, "mean coordination number": {"bar": "missed, with an error in a change of 13% (15% among films), against a bar of 10% and 69% for predicting no change", "least_change_taken_as_resolved": "17%"}}}, "atoms_in_the_cell": {"O": 72, "Ta": 16, "Ti": 16}, "density_g_per_cm3": 6.385, "youngs_modulus_gpa": 108.851, "mean_coordination": 5.844, "mean_bond_length_angstrom": 1.964, "formation_energy_ev_per_atom": -3.157, "static_dielectric_constant": 24.673, "refractive_index": 2.319, "tauc_gap_ev": 4.098, "bulk_modulus_gpa": 89.665, "shear_modulus_gpa": 41.941, "electronic_dielectric_constant": 5.096, "hse06_gap_between_levels_at_gamma_ev": 4.171, "failures": [], "structure_from_the_learned_potential": {"cubic_cell_side_angstrom": 10.818, "positions_angstrom": {"O": [[2.28, 2.752, 2.025], [8.35, 0.094, 9.206], [4.743, 9.653, 10.343], [2.47, 3.827, 4.552], [6.072, 4.924, 4.862], [0.679, 3.728, 10.787], [4.055, 0.728, 2.806], [10.818, 10.355, 5.272], [3.46, 4.295, 10.674], [10.448, 1.791, 1.735], [8.304, 3.402, 4.045], [4.894, 5.202, 7.332], [2.587, 5.52, 8.593], [6.361, 3.969, 1.244], [8.379, 9.162, 4.258], [2.438, 0.355, 0.613], [1.778, 6.374, 0.366], [6.503, 8.244, 9.273], [9.33, 8.638, 9.961], [0.071, 4.786, 7.559], [9.836, 6.675, 1.239], [8.769, 6.476, 8.5], [5.844, 7.811, 4.247], [5.341, 8.134, 6.776], [0.87, 1.65, 7.072], [9.715, 5.932, 4.789], [9.267, 1.093, 6.949], [6.887, 6.371, 0.332], [1.073, 5.274, 2.516], [4.853, 9.271, 1.867], [0.9, 8.976, 0.91], [9.476, 1.019, 3.959], [2.066, 1.246, 4.867], [6.974, 2.277, 8.798], [3.851, 2.221, 8.722], [8.615, 4.26, 10.166], [5.604, 4.267, 9.719], [2.829, 10.408, 6.596], [5.17, 6.903, 1.848], [9.196, 3.861, 1.664], [2.623, 3.494, 7.085], [9.632, 10.17, 1.773], [10.52, 9.814, 8.013], [5.301, 1.527, 0.282], [7.01, 1.734, 6.002], [8.217, 4.345, 6.707], [3.72, 4.935, 2.226], [4.809, 2.806, 3.859], [1.061, 7.776, 8.931], [9.922, 7.769, 6.679], [3.333, 8.517, 8.541], [1.52, 8.507, 6.028], [10.512, 0.708, 10.414], [0.06, 8.163, 3.574], [7.84, 5.807, 2.949], [4.415, 6.815, 10.318], [7.291, 9.325, 0.794], [1.796, 0.202, 8.691], [1.38, 5.906, 5.345], [1.125, 10.55, 3.016], [5.95, 10.3, 4.969], [2.488, 7.343, 2.808], [9.9, 2.622, 8.891], [3.458, 9.35, 4.113], [10.751, 3.21, 5.24], [5.662, 10.782, 7.938], [4.351, 1.561, 6.037], [3.873, 6.529, 4.758], [6.972, 1.318, 3.055], [7.791, 9.445, 7.063], [7.35, 6.821, 5.886], [8.081, 1.841, 0.625]], "Ta": [[8.621, 2.185, 2.666], [5.863, 8.18, 0.366], [5.823, 1.344, 4.638], [5.066, 5.265, 0.724], [1.952, 10.111, 4.824], [9.147, 4.687, 8.253], [5.428, 6.35, 5.917], [2.916, 1.494, 7.216], [2.603, 5.516, 3.708], [9.876, 2.757, 0.013], [0.746, 7.334, 1.705], [7.99, 5.137, 4.794], [4.228, 0.142, 1.004], [3.938, 4.164, 8.654], [1.607, 9.237, 7.863], [7.342, 0.807, 7.725]], "Ti": [[2.594, 6.974, 9.593], [8.964, 8.354, 8.109], [6.564, 2.726, 10.59], [8.784, 10.045, 10.812], [10.635, 0.81, 8.485], [10.434, 1.429, 5.595], [3.125, 2.258, 3.572], [5.188, 9.074, 8.393], [8.363, 5.561, 1.267], [1.119, 4.197, 6.15], [0.695, 0.107, 1.304], [4.367, 8.024, 3.237], [0.018, 7.242, 5.269], [6.969, 8.849, 5.403], [9.85, 9.893, 3.608], [1.983, 4.275, 1.083]]}}, "structure_relaxed_by_dft": {"cubic_cell_side_angstrom": 10.777, "positions_angstrom": {"O": [[2.276, 2.748, 2.078], [8.408, 0.14, 9.124], [4.723, 9.654, 10.306], [2.501, 3.806, 4.594], [6.025, 4.89, 4.848], [0.697, 3.727, 10.74], [4.075, 0.725, 2.853], [10.741, 10.241, 5.252], [3.47, 4.255, 10.641], [10.451, 1.765, 1.744], [8.23, 3.356, 4.025], [4.901, 5.189, 7.331], [2.575, 5.514, 8.573], [6.412, 3.994, 1.257], [8.342, 9.077, 4.213], [2.467, 0.385, 0.623], [1.793, 6.318, 0.395], [6.501, 8.255, 9.225], [9.272, 8.622, 9.938], [0.03, 4.782, 7.532], [9.801, 6.612, 1.208], [8.696, 6.427, 8.489], [5.842, 7.751, 4.236], [5.319, 8.138, 6.741], [0.854, 1.728, 7.076], [9.692, 5.855, 4.813], [9.25, 1.106, 6.867], [6.882, 6.382, 0.328], [1.061, 5.239, 2.538], [4.822, 9.238, 1.864], [0.912, 8.924, 0.878], [9.442, 0.983, 3.944], [1.883, 1.225, 4.846], [6.982, 2.255, 8.745], [3.912, 2.192, 8.641], [8.52, 4.195, 10.162], [5.614, 4.261, 9.7], [2.785, 10.372, 6.563], [5.167, 6.885, 1.855], [9.188, 3.821, 1.674], [2.614, 3.499, 7.108], [9.602, 10.124, 1.74], [10.476, 9.781, 7.973], [5.323, 1.567, 0.302], [6.918, 1.763, 5.965], [8.158, 4.293, 6.684], [3.711, 4.934, 2.227], [4.82, 2.851, 3.749], [1.037, 7.753, 8.937], [9.843, 7.756, 6.668], [3.316, 8.488, 8.513], [1.519, 8.435, 6.019], [10.51, 0.726, 10.371], [0.059, 8.09, 3.555], [7.823, 5.788, 2.948], [4.413, 6.804, 10.281], [7.241, 9.352, 0.792], [1.785, 0.227, 8.652], [1.378, 5.87, 5.358], [1.119, 10.465, 2.992], [5.935, 10.268, 4.917], [2.481, 7.313, 2.805], [9.844, 2.633, 8.858], [3.464, 9.32, 4.123], [10.715, 3.203, 5.163], [5.622, 10.776, 7.878], [4.202, 1.568, 5.829], [3.855, 6.533, 4.742], [6.945, 1.263, 2.995], [7.753, 9.453, 7.026], [7.336, 6.783, 5.886], [8.087, 1.78, 0.609]], "Ta": [[8.596, 2.144, 2.644], [5.839, 8.165, 0.372], [5.776, 1.362, 4.551], [5.07, 5.241, 0.741], [1.915, 10.035, 4.802], [9.07, 4.626, 8.238], [5.419, 6.337, 5.898], [2.885, 1.492, 7.194], [2.584, 5.492, 3.73], [9.869, 2.735, 0.037], [0.728, 7.291, 1.711], [7.948, 5.091, 4.774], [4.255, 0.173, 1.021], [3.929, 4.155, 8.621], [1.585, 9.202, 7.841], [7.344, 0.789, 7.62]], "Ti": [[2.577, 6.958, 9.582], [8.869, 8.303, 8.119], [6.599, 2.746, 10.506], [8.734, 10.06, 10.772], [10.554, 0.82, 8.442], [10.475, 1.415, 5.517], [3.121, 2.254, 3.621], [5.158, 9.073, 8.348], [8.31, 5.513, 1.257], [1.087, 4.164, 6.157], [0.724, 0.083, 1.278], [4.339, 7.991, 3.241], [10.771, 7.199, 5.282], [6.924, 8.835, 5.367], [9.798, 9.834, 3.584], [1.996, 4.261, 1.098]]}}, "run_times": ["melt and quench on the learned potential PET-MAD-S 1.6 (with VASP's single points, to correct its pressure), 6 runs (101 to 104 atoms): 4,093 to 9,217 s each on 4 vCPUs (AMD EPYC, Intel Xeon).", "r²SCAN+rVV10 relaxation in VASP, 6 runs (101 to 104 atoms): 689 to 3,363 s each on 16 vCPUs (AMD EPYC, Intel Xeon).", "r²SCAN response to a field in VASP, 4 runs (101 to 104 atoms): 1,064 to 3,277 s each on 16 vCPUs (AMD EPYC).", "r²SCAN+rVV10 force constants in VASP, 4 runs (101 to 104 atoms): 626 to 961 s each on 16 vCPUs (AMD EPYC, Intel Xeon).", "r²SCAN+rVV10 elastic constants in VASP, 6 runs (101 to 104 atoms): 950 to 1,346 s each on 16 vCPUs (AMD EPYC, Intel Xeon).", "HSE06 levels in VASP, 4 runs (101 to 104 atoms): 189 to 251 s each on 16 vCPUs (AMD EPYC, Intel Xeon).", "r²SCAN optical spectrum in VASP, 4 runs (101 to 104 atoms): 544 to 967 s each on 16 vCPUs (AMD EPYC, Intel Xeon)."]}